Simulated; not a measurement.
{"formula": "Sr3Pd20Ge6", "space_group": "Fm-3m", "property": "electric field gradients and quadrupole couplings", "method": {"name": "r²SCAN", "program": "our DFT code", "known_error": "In our tests on 74 crystals, 83 quadrupole couplings of various elements lay typically 10% from the measured ones, and within 25% four times in five, though small ones can be far off."}, "notes": ["The gradients are for atoms at rest. Vzz is the tensor's principal value of largest size. A coupling is the size of eQVzz/h, for the isotope's tabulated quadrupole moment Q (Stone, IAEA, INDC(NDS)-0833, 2021). A site's number counts its element's sites in the structure's order."], "caution": "Some of these results are doubtful; see the notes after them.", "structure": {"cell": {"a": 12.544}, "sites": [["Sr", "4a", 0, 0, 0], ["Sr", "8c", 0.25, 0.25, 0.25], ["Pd", "32f", 0.3858, 0.3858, 0.3858], ["Pd", "48h", 0, 0.1745, 0.1745], ["Ge", "24e", 0.2674, 0, 0]], "relaxed_in": "r²SCAN", "starting_structure": "a guess, made by putting other elements into another crystal's structure, and relaxing or resizing it with learned potentials"}, "values": {"sites": {"Sr1": {"Vzz_1e21_V_per_m2": 0.0}, "Sr2": {"Vzz_1e21_V_per_m2": 0.0}, "Pd1": {"Vzz_1e21_V_per_m2": 3.58, "asymmetry": 0.0, "isotope": "105Pd", "quadrupole_coupling_size_MHz": 57.2, "highest_NQR_line_MHz": 17.2}, "Pd2": {"Vzz_1e21_V_per_m2": 1.32, "asymmetry": 0.75, "isotope": "105Pd", "quadrupole_coupling_size_MHz": 21.1, "highest_NQR_line_MHz": 5.8}, "Ge": {"Vzz_1e21_V_per_m2": 4.34, "asymmetry": 0.0, "Vzz_axis": "along ⟨100⟩", "isotope": "73Ge", "quadrupole_coupling_size_MHz": 20.6, "highest_NQR_line_MHz": 3.43}}}, "ground_state": {"method": "r²SCAN", "program": "our DFT code", "energy_above_hull_meV_per_atom": 0, "magnetic_order": "none"}, "notes_on_the_results": {"notes": ["Among the atoms of Ge, Vzz lies along 3 different directions.", "By Löwdin's projections, Ge's p orbital along the axis of Vzz holds 0.90 electrons, and the two across it 0.99 each on average. These counts move charge from anions to cations, so they compare only between sites with like neighbours, and to about 0.03 electron. In our tests an imbalance of under 0.2 electron followed the gradient poorly.", "The gradient at Pd1 and Pd2 is what is left of large parts that cancel. In our repeats of gradients over 0.3 × 10²¹ V/m² that passed our other checks, our DFT code's and VASP's sizes differed by over a quarter at 3 of 36 sites of Pd and 12 of 55 of Pt.", "At Pd1 and Pd2, a coarser mesh of k-points may change the gradient by up to a quarter, or by 0.04 × 10²¹ V/m² where it is small."]}, "run_times": {"this_property": ["Our DFT code, r²SCAN single point with electric field gradients (29 atoms, 6×6×6 k-mesh): 15 s on 16 vCPUs (Intel Xeon).", "Our DFT code, r²SCAN single point with electric field gradients (29 atoms, 5×5×5 k-mesh): 55 s on 4 vCPUs (Intel Xeon).", "Our DFT code, r²SCAN single point (29 atoms, 6×6×6 k-mesh): 33 s on 16 vCPUs (Intel Xeon).", "Together these used 16 vCPU-minutes."]}}